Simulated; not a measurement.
{"formula": "VRh4Zn2In", "space_group": "P4/mmm", "property": "orbital make-up of the electronic states", "method": {"name": "r²SCAN, with Löwdin's projections of the states", "program": "our DFT code", "known_error": "In our tests on 61 crystals, our DFT code and VASP agreed within 0.05 eV on a centre and 1 point on a share nine times in ten, but another choice of orbitals often changes a share by 10 to 60% of itself, and typically moves a centre by 0.1 eV, or by 0.3 for an early metal's d and 0.7 for a metal's p."}, "notes": ["Our DFT code projects the states on free atoms' orbitals, made orthogonal by Löwdin's method, and our own script averages over energy, so counts and shares are approximate.", "A shell's centre is the mean energy of the middle 80% of its filled states, over all its element's atoms, and its marks are the means around their 10% and 90% points. Its count includes its share of the bonds, so a formally empty shell has one too.", "In our tests against measurement (in arXiv:1505.05245 and arXiv:2007.11150), r²SCAN put the d states of Zn and Cd 1.6 to 3.2 eV too high.", "Energies are from the Fermi level, and states are counted down to −12 eV, or −17 for V 3d, Zn 3d, In 5s and In 5p. A shell may have gaps between its marks, so its centre is a mean and needn't be a level. Weight in a distant band can pull a mark far out, and the centre too.", "Densities of states are of both spins, and are converged to about 5%, except beside narrow peaks and in dips. Those at the Fermi level are averaged over about 0.1 eV, so beside a steep edge they take in its tail.", "The rest of the states lies in shells that aren't named, such as most elements' outer s, or in no orbital, as between the atoms. Most metals' empty p shells aren't projected on, so their neighbours' counts and shares take in part of that weight.", "These states are calculated without spin–orbit coupling, which would split In 5p."], "values": {"filled_shells": {"V 3d": {"electrons_per_atom": 3.7, "centre_eV": -2.93, "lower_mark_eV": -4.9, "upper_mark_eV": -0.7}, "Rh 4d": {"electrons_per_atom": 8.5, "centre_eV": -2.93, "lower_mark_eV": -5.1, "upper_mark_eV": -1.3}, "Zn 3d": {"electrons_per_atom": 10.0, "centre_eV": -7.44, "lower_mark_eV": -7.6, "upper_mark_eV": -6.6}, "In 5s": {"electrons_per_atom": 1.2, "centre_eV": -7.07, "lower_mark_eV": -9.1, "upper_mark_eV": -3.3}, "In 5p": {"electrons_per_atom": 2.4, "centre_eV": -4.18, "lower_mark_eV": -7.3, "upper_mark_eV": -1.4}}, "states_at_the_fermi_level_per_eV_per_atom": 0.32, "mean_states_per_eV_per_atom_in_ranges_from_the_fermi_level": {"−1.5 to 0 eV": 0.51, "−0.3 to 0 eV": 0.25, "0 to 0.3 eV": 0.59, "0 to 1.5 eV": 0.89}, "shares_at_the_fermi_level_percent": {"Rh 4d": 53, "V 3d": 33, "In 5p": 4, "the rest": 9}, "states_at_the_fermi_level_per_eV_per_atom_of_its_element": {"V 3d": 0.84, "Rh 4d": 0.34, "Zn 3d": 0.006, "In 5s": 0.011, "In 5p": 0.1}}, "structure": {"cell": {"a": 4.244, "c": 6.27}, "sites": [["V", "1a", 0, 0, 0], ["Rh", "4i", 0, 0.5, 0.2357], ["Zn", "1b", 0, 0, 0.5], ["Zn", "1c", 0.5, 0.5, 0], ["In", "1d", 0.5, 0.5, 0.5]], "relaxed_in": "r²SCAN", "starting_structure": "a calculated one from the Open Quantum Materials Database"}, "ground_state": {"method": "r²SCAN", "program": "our DFT code", "energy_above_hull_meV_per_atom": 17, "magnetic_order": "none"}, "notes_on_the_results": {"notes": ["Within 1.5 eV of the Fermi level the density of states, per eV and atom and averaged over about 0.1 eV, is highest (1.56) at the lower end of that range. Within 1.5 eV of the Fermi level it is lowest (0.24) at −0.15 eV."]}, "run_times": {"this_property": ["Our DFT code, r²SCAN single point with density of states (8 atoms, 486 k-points, 2,816-point k-mesh for the density of states): 15 s on 16 vCPUs (AMD EPYC)."]}}